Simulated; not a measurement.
{"formula": "K3Ho2TmSe6", "space_group": "C2/m", "property": "effective masses", "method": {"name": "r²SCAN+rVV10 without spin–orbit coupling or phonons, as the bare bands' conductivity masses, averaged over each edge's carriers at 300 K", "program": "Our DFT code and BoltzTraP2 26.3.1", "known_error": "We have no test with 4f electrons in the core, and in our tests against HSE06 with spin–orbit coupling, r²SCAN's mean masses were 8% off for the electrons of 12 semiconductors and 13% off for the holes of nine, which were mostly too light."}, "notes": ["A carrier's mass is the harmonic mean over directions.", "The distance to the next band is the least at one k-point, among the states within 0.1 eV of the edge.", "Real 4f levels, which are left out, can lie within the gap, and then take the place of a band edge.", "Spin–orbit coupling splits a degenerate valence top, and can make the holes' density-of-states mass lighter.", "Coordinates of k are in the reciprocal axes of the conventional cell.", "The remaining notes are on the crystal's structure and ground state.", "Ho and Tm are calculated as trivalent, with their 4f electrons held in the core, so those moments and levels are left out. Their PAW files are pslibrary's, regenerated with an added f projector that was set by agreement with VASP.", "Tm's empty 4f level may really lie below the conduction band, and narrow the gap.", "The gap in r²SCAN+rVV10 is usually too narrow, unless a real 4f level lies inside it."], "structure": {"cell": {"a": 7.163, "b": 12.406, "c": 7.917, "beta": 107.56}, "sites": [["K", "2a", 0, 0, 0], ["K", "4g", 0, 0.3328, 0], ["Ho", "4h", 0, 0.1666, 0.5], ["Tm", "2d", 0, 0.5, 0.5], ["Se", "4i", 0.2375, 0, 0.7062], ["Se", "8j", 0.2343, 0.3344, 0.7059]], "relaxed_in": "r²SCAN+rVV10", "starting_structure": "a calculated one from the Alexandria database"}, "values": {"electron_mass_mₑ": 0.51, "electron_masses_by_direction_mₑ": {"along a": 0.45, "along b": 0.45, "normal to the ab plane": 0.71}, "electron_density_of_states_mass_mₑ": 1.3, "effective_density_of_conduction_states_at_300_K_per_cm3": 3.9e+19, "conduction_bottom_at": "zone-boundary point k = (0, 1, 0)", "distance_to_the_next_conduction_band_eV": 0.4, "hole_mass_mₑ": 0.68, "hole_masses_by_direction_mₑ": {"along a": 0.49, "along b": 0.49, "normal to the ab plane": 3.0}, "hole_density_of_states_mass_mₑ": 1.3, "effective_density_of_valence_states_at_300_K_per_cm3": 3.9e+19, "valence_top_at": "Γ", "distance_to_the_next_valence_band_eV": 0.0}, "ground_state": {"method": "r²SCAN+rVV10", "program": "our DFT code", "energy_above_hull_meV_per_atom": 0, "magnetic_order_without_4f_moments": "none"}, "notes_on_the_results": {"notes": ["Two bands meet at the valence top, to within 5 meV."]}, "run_times": {"this_property": ["Our DFT code, r²SCAN+rVV10 single point with band energies, 6 runs (12 atoms, 30 k-points): from 9 s (bands at 53 k-points) to 57 s (bands at 320 k-points) on 16 vCPUs (Intel Xeon), summing to 4.1 min.", "BoltzTraP2, band interpolation and Boltzmann transport (12 atoms, 6 bands, 776 irreducible k-points): 29 s on 4 vCPUs (AMD EPYC).", "Together these used 67 vCPU-minutes."]}}